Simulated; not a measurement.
{"formula": "Nb5Ir4Au", "space_group": "P4/mmm", "property": "electric field gradients and quadrupole couplings", "method": {"name": "r²SCAN", "program": "dft", "known_error": "These runs use's own PAW data, which differ from the ground state's."}, "notes": ["The gradients are for atoms at rest. Vzz is the tensor's principal value of largest size. A coupling is the size of eQVzz/h, for the isotope's tabulated quadrupole moment Q (Stone, IAEA, INDC(NDS)-0833, 2021). A site's number counts its element's sites in the structure's order.", "Spin–orbit coupling is left out, which can move the gradients at and beside Ir and Au. In our tests it moved some heavy elements' by next to nothing, and Bi's in Bi₂Se₃ by over half."], "structure": {"cell": {"a": 2.858, "c": 19.777}, "sites": [["Nb", "1a", 0, 0, 0], ["Nb", "2g", 0, 0, 0.1958], ["Nb", "2g", 0, 0, 0.3902], ["Ir", "2h", 0.5, 0.5, 0.0972], ["Ir", "2h", 0.5, 0.5, 0.2946], ["Au", "1d", 0.5, 0.5, 0.5]], "relaxed_in": "r²SCAN", "starting_structure": "a calculated one from the Alexandria database"}, "values": {"sites": {"Nb1": {"Vzz_1e21_V_per_m2": -0.75, "asymmetry": 0.0, "isotope": "93Nb", "quadrupole_coupling_size_MHz": 5.83, "highest_NQR_line_MHz": 0.972}, "Nb2": {"Vzz_1e21_V_per_m2": -1.35, "asymmetry": 0.0, "isotope": "93Nb", "quadrupole_coupling_size_MHz": 10.4, "highest_NQR_line_MHz": 1.74}, "Nb3": {"Vzz_1e21_V_per_m2": 1.52, "asymmetry": 0.0, "isotope": "93Nb", "quadrupole_coupling_size_MHz": 11.7, "highest_NQR_line_MHz": 1.96}, "Ir1": {"Vzz_1e21_V_per_m2": 8.28, "asymmetry": 0.0, "isotope": "191Ir", "quadrupole_coupling_size_MHz": 163, "highest_NQR_line_MHz": 81.7}, "Ir2": {"Vzz_1e21_V_per_m2": 1.49, "asymmetry": 0.0, "isotope": "191Ir", "quadrupole_coupling_size_MHz": 29.5, "highest_NQR_line_MHz": 14.7}, "Au": {"Vzz_1e21_V_per_m2": -20.0, "asymmetry": 0.0, "Vzz_axis": "along c", "isotope": "197Au", "quadrupole_coupling_size_MHz": 264, "highest_NQR_line_MHz": 132}}}, "ground_state": {"method": "r²SCAN", "program": "dft", "energy_above_hull_meV_per_atom": 9, "magnetic_order": "none"}, "notes_on_the_results": {"notes": ["By Löwdin's projections in the DFT code, Au's d orbitals hold 9.55 electrons, and dxy + dx²−y² − (dxz + dyz)/2 − dz² is +0.05, with z along the axis of Vzz. These counts move charge from anions to cations, so they compare only between sites with like neighbours, and to about 0.03 electron. A positive imbalance makes Vzz more positive, but uneven p orbitals, which aren't counted, often outweigh it.", "The gradient at Au is less sure than the known error says. Those of linear gold(I) were 11 to 38% too small, and those of square-planar gold(III) up to 1.9 mm/s off, most of all where the measured one is near zero.", "The gradient at Ir1 and Ir2 is less sure than the known error says.", "At Nb1, Nb2, Nb3, Ir1 and Ir2, a coarser mesh of k-points may change the gradient by up to a quarter, or by 0.04 × 10²¹ V/m² where it is small."]}, "run_times": {"this_property": ["r²SCAN single point with electric field gradients (10 atoms, 2,352 k-points): 2.0 min on 4 vCPUs (Intel Xeon).", "r²SCAN single point with electric field gradients on a coarser k-mesh as a check (10 atoms, 1,156 k-points): 47 s on 4 vCPUs (Intel Xeon).", "r²SCAN single point (10 atoms, 576 k-points): 31 s on 4 vCPUs (AMD EPYC).", "Together these used 13 vCPU-minutes."]}}